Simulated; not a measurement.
{"formula": "GeVO4", "space_group": "Cmmm", "property": "refractive index and optical absorption", "method": {"name": "r²SCAN+U by independent particles, moved to HSE06's gap, without excitons, local fields, phonons or spin–orbit coupling", "program": "dft", "known_error": "We have no test on magnets, and in our tests on 54 other crystals with direct gaps over 1.2 eV, it missed the refractive index measured below the gap by 3% on average."}, "notes": ["The onsets share the error of HSE06's gap. In our tests on seven magnetic oxides of Ti or V, HSE06's gap was 0.9 to 2.2 eV wider than the measured one.", "The remaining notes are on the crystal's structure and ground state.", "r²SCAN+U can choose the wrong magnetic order, or give one to a crystal that really has none.", "A U can give moments to a compound with one d electron that really has none, as it does the metal SrVO₃, and VO₂, whose ions really pair."], "caution": "Some of these results are doubtful; see the notes after them.", "structure": {"cell": {"a": 6.27, "b": 6.276, "c": 2.913}, "sites": [["Ge", "2a", 0, 0, 0], ["V", "2c", 0.5, 0, 0.5], ["O", "4g", 0.2986, 0, 0], ["O", "4j", 0, 0.1958, 0.5]], "relaxed_in": "r²SCAN+U (U = 1 eV on V)", "starting_structure": "a calculated one from the Open Quantum Materials Database"}, "values": {"refractive_index_at_long_wavelengths": 2.28, "electronic_permittivity": 5.21, "refractive_index_at_589_nm": 2.38, "refractive_index_at_589_nm_by_polarisation": {"along a": 2.27, "along b": 2.41, "along c": 2.47}, "birefringence_at_long_wavelengths": 0.173, "birefringence_at_589_nm": 0.197, "abbe_number": 15, "onset_of_direct_absorption_at_1_per_μm_eV": 3.0, "onset_above_band_gap_eV": 0.03, "onset_of_direct_absorption_at_10_per_μm_eV": 3.06, "direct_absorption_at_589_nm_per_μm": 0, "efficiency_of_an_ideal_solar_cell_0.5_μm_thick_by_direct_absorption_percent": 4.2}, "ground_state": {"method": "r²SCAN+U", "program": "dft", "energy_above_hull_meV_per_atom": 4, "magnetic_order": "antiferromagnetic"}, "notes_on_the_results": {"notes": ["Every transition is moved up by 1.61 eV, which makes the least direct gap 3.00 eV, as in HSE06. The band gap in HSE06 is 2.97 eV, and without phonons nothing is absorbed between the two.", "The transition across r²SCAN+U's least direct gap is forbidden or nearly so: its Kane energy 2|p|²/m is under 0.01 eV. No transition at that point up to 3.0 eV higher has a mean Kane energy of 1 eV. But absorption is strong just above that gap, so the transition across the least direct gap doesn't describe the edge.", "The polarisations' onsets lie close together: their spread, from where one reaches 1 per μm to where all do, is 0.03 eV.", "Up to 10 eV, the mean ε₂, smoothed, has peaks of 0.97 at 3.1 eV, 7.0 at 4.8 eV and 6.2 at 8.5 eV.", "Sunlight (AM1.5G) offers 2.0 mA/cm² above the band gap of 2.97 eV, of which a film 500 nm thick on a mirror, with no reflection at its front, absorbs 1.7. With only the radiative loss of a perfect absorber with that gap, a film's efficiency would be 4.2%. That is as uncertain as the absorption near the edge.", "The shift exceeds the gap that it corrects, so the strength of the absorption near the edge is uncertain. Where that absorption is strong, the index is uncertain too, even at long wavelengths. In a magnet one shift for all transitions is crude, and those within an ion's own shell, which colour many such crystals, are missing."]}, "run_times": {"this_property": ["HSE06 single point with band energies (12 atoms, 4×4×4 k-mesh, bands at 3 k-points, spin-polarised): 72 s on 16 vCPUs (AMD EPYC).", "r²SCAN+U single point with independent-particle optics, 2 runs (12 atoms, 576 k-points, spin-polarised): 16 s (1 k-point for the optics, 26 empty bands) and 92 s (40 empty bands) on 16 vCPUs (AMD EPYC).", "Together these used 48 vCPU-minutes."]}}